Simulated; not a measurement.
{"formula": "AgCu2InF8", "space_group": "I-4", "property": "Bader charges", "method": {"name": "r²SCAN+U (U = 3 eV on Cu), with Bader's analysis of the density", "program": "our DFT code", "known_error": "In our tests on over 100 crystals, our DFT code's and VASP's mean charges of an element differed by 0.01 e in the median, and by about 0.3 e at most, in perchlorates, where our DFT code's match a calculation with all the electrons."}, "notes": ["A Bader charge is not an oxidation state: in a salt it's usually smaller, and in an alloy it also counts how the atoms share the space.", "Our own script averages the atoms' charges, and gives any maximum of the density on a bond between two like atoms of a non-metal or metalloid to those atoms.", "The remaining notes are on the crystal's structure and ground state.", "In our tests on five chlorides and bromides, the gap in r²SCAN with a U was up to 1.5 eV too narrow. We have tested no fluoride, whose gap may be several eV too narrow.", "r²SCAN+U can choose the wrong magnetic order, or give one to a crystal that really has none.", "Where Cu is beyond divalent, the gap and the moments can be false: r²SCAN with a U gave both to LaCuO₃, whose films are paramagnetic metals (Wang et al., arXiv:2504.07369, 2025)."], "caution": "The crystal's structure or ground state is in some doubt; see the notes after the results.", "values": {"mean_charges_e": {"Ag": 0.84, "Cu": 1.42, "In": 2.25, "F": -0.74}, "mean_basin_volumes_Å3": {"Ag": 17.2, "Cu": 11.0, "In": 10.4, "F": 12.7}}, "structure": {"cell": {"a": 5.394, "c": 10.377}, "sites": [["Ag", "2a", 0, 0, 0], ["Cu", "2b", 0, 0, 0.5], ["Cu", "2c", 0, 0.5, 0.25], ["In", "2d", 0, 0.5, 0.75], ["F", "8g", 0.1301, 0.2974, 0.5725], ["F", "8g", 0.1958, 0.7701, 0.1928]], "relaxed_in": "r²SCAN+U (U = 3 eV on Cu)", "starting_structure": "a calculated one from the Alexandria database"}, "ground_state": {"method": "r²SCAN+U", "program": "our DFT code", "energy_above_hull_meV_per_atom": 86, "magnetic_order": "ferromagnetic", "kind_of_order_is_decided_in_this_method": false}, "notes_on_the_results": {"notes": ["The remaining notes are on the crystal's structure and ground state.", "The magnetic order is undecided, since the lowest states are too close to rank with confidence.", "The gap depends on the order: in r²SCAN+U and on the same k-points, another state, with opposed spins and no net moment, has a gap that is 0.06 eV wider."]}, "run_times": {"this_property": ["Our DFT code, r²SCAN+U single point with Bader charges (12 atoms, 256 k-points, spin-polarised): 69 s on 4 vCPUs (AMD EPYC)."]}}